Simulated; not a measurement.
{"formula": "ZnGe(SO4)3", "space_group": "R3c", "property": "piezoelectric response", "method": {"name": "r²SCAN, from the Berry phases and stresses of strained cells, the Born charges and the vibrations at Γ, at 0 K", "program": "dft", "known_error": "In our tests of r²SCAN on three crystals like wurtzite, d₃₃ was 2 to 20% from the measured one, and a soft crystal's coefficients, or those whose electrons' and atoms' parts largely cancel, can be much further off."}, "notes": ["The coefficients are the independent ones of one domain, in Voigt's notation, with x along a and y in the plane of a and b. e is for a held strain, and d for a free crystal. Both change sign in the inverted crystal.", "The remaining notes are on the crystal's structure and ground state.", "The gap in r²SCAN is typically 20 to 30% too narrow, by our tests."], "caution": "The crystal's structure or ground state is in some doubt; see the notes after the results.", "structure": {"cell": {"a": 7.963, "c": 23.209}, "sites": [["Zn", "6a", 0, 0, 0.0047], ["Ge", "6a", 0, 0, 0.1988], ["S", "18b", 0.0545, 0.3668, 0.2712], ["O", "18b", 0.0791, 0.2276, 0.5623], ["O", "18b", 0.0938, 0.2137, 0.2485], ["O", "18b", 0.0953, 0.478, 0.6231], ["O", "18b", 0.1925, 0.4379, 0.3225]], "relaxed_in": "r²SCAN", "starting_structure": "a calculated one from the Materials Project"}, "values": {"largest_longitudinal_e_C_per_m2": 0.19, "largest_longitudinal_d_pC_per_N": 3.3, "largest_shear_d_pC_per_N": 6.3, "size_of_hydrostatic_d_pC_per_N": 0.0, "largest_longitudinal_g_mV_m_per_N": 53.8, "largest_thickness_coupling_k2_percent": 0.6, "largest_shear_thickness_coupling_k2_percent": 1.9, "largest_clamped_film_e31f_C_per_m2": 0.26, "largest_harvesting_figure_GPa": 1.1, "e_C_per_m2": {"e15": -0.14, "e22": 0.14, "e31": 0.01, "e33": 0.06}, "d_pC_per_N": {"d15": -3.7, "d22": 2.5, "d31": -0.3, "d33": 0.5}, "elastic_constants_GPa": {"C11": 103, "C12": 28.5, "C13": 77.3, "C33": 187, "C44": 56.8, "C14": -14.2}}, "ground_state": {"method": "r²SCAN", "program": "dft", "energy_above_hull_meV_per_atom": 3, "magnetic_order": "none"}, "notes_on_the_results": {"notes": ["The longitudinal e is largest in size along (x, y, z) = (0.00, −0.93, 0.36), at −0.19 C/m². Of that, +0.13 comes from the electrons with the atoms held, and −0.32 from the atoms' shifts, to which the vibration at 228 cm⁻¹ (69% O and 26% Ge, by kinetic energy) gives −0.16.", "A plate's most nearly longitudinal thickness vibration has a coupling k² of up to 0.6%, with the plate's normal along (x, y, z) = (0.00, −0.97, 0.25). Along it, the static permittivity with the cell held is 6.7, and the stiffness against stretching is 101 GPa. A shear thickness vibration's k² is up to 1.9%, with the normal along a. Its motion is along (x, y, z) = (0.00, 0.89, 0.46), with an e of 0.19 C/m² in size and a stiffness at zero field of 29.8 GPa. The static permittivity along that normal is 6.7.", "In a film that its substrate holds in the plane, the transverse coefficient e₃₁,f, which is the charge on its faces for a stretch in the plane, is up to 0.26 C/m² in size, with the film's normal along (x, y, z) = (0.58, 0.69, 0.42). With that normal, e₃₁,f is +0.26 C/m² for a stretch along (x, y, z) = (0.19, −0.62, 0.76), against +0.10 for one across that. Of the +0.26, −0.15 comes from the electrons with the atoms held, and +0.41 from the atoms' shifts. The harvesting figure e₃₁,f²/ε is up to 1.1 GPa, with the normal along (x, y, z) = (0.59, 0.69, 0.42), where the film's relative permittivity is 6.9.", "In size, the largest longitudinal d is 3.3 pC/N, along (x, y, z) = (0.00, −0.94, 0.34). The largest voltage coefficient g of a plate with electrodes on its faces, which is d over the free crystal's permittivity, both along its normal, is 53.8 mV m/N, along (x, y, z) = (0.00, −0.95, 0.33). The largest shear coefficient of any cut is 6.3 pC/N in size, with the field along a, and the shear in a plane that contains the field. The hydrostatic coefficient, which is the polarisation that an equal pressure on all sides gives, is 0.0 pC/N in size. For a field along the polar axis, in whichever sense gives the larger result, the least of the three principal strain coefficients is −0.3 pC/N. That is no further from zero than its error of 0.8 pC/N, so its sign isn't settled.", "The remaining notes are on the crystal's structure and ground state.", "The crystal's relaxation moved far from the starting structure."]}, "run_times": {"this_property": ["r²SCAN DFPT Γ-point phonons, permittivity and Born charges with their ground state (34 atoms, 25 k-points, further k-points of its own for the field's response): 3.8 min on 16 vCPUs (Intel Xeon).", "r²SCAN single point with Berry-phase polarisation (34 atoms, 4×4×4 k-mesh): 43 s on 4 vCPUs (Intel Xeon).", "r²SCAN single point with Berry-phase polarisation, 4 runs (34 atoms, 4×4×4 k-mesh): 24 to 48 s each on 16 vCPUs (Intel Xeon), summing to 2.2 min.", "Together these used 1.7 vCPU-hours."]}}